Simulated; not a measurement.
{"formula": "CaAl2Si3O10·3H2O", "space_group": "Cc", "property": "electric field gradients and quadrupole couplings", "method": {"name": "r²SCAN", "program": "dft", "known_error": "In our tests on 74 crystals, 83 quadrupole couplings of various elements lay typically 10% from the measured ones, and within 25% four times in five, though small ones can be far off."}, "notes": ["The gradients are for atoms at rest. Vzz is the tensor's principal value of largest size. A coupling is the size of eQVzz/h, for the isotope's tabulated quadrupole moment Q (Stone, IAEA, INDC(NDS)-0833, 2021). A site's number counts its element's sites in the structure's order.", "Our tests had no ²H. Where water or a CH₃, NH₃ or NH₄ group turns, a measured coupling is an average, and can be far smaller.", "The remaining notes are on the crystal's structure and ground state.", "The gap in r²SCAN is typically 20 to 30% too narrow, by our tests."], "caution": "Some of these results are doubtful; see the notes after them.", "structure": {"cell": {"a": 6.511, "b": 18.958, "c": 9.772, "beta": 109.06}, "sites": [["Ca", "4a", 0.0009, 0.1074, -0.0008], ["Al", "4a", 0.1884, 0.0327, 0.3822], ["Al", "4a", 0.2746, 0.2121, 0.5457], ["H", "4a", 0.0274, 0.3943, 0.3194], ["H", "4a", 0.0752, 0.4685, 0.3937], ["H", "4a", 0.3409, 0.3078, 0.2192], ["H", "4a", 0.3701, 0.2014, 0.9905], ["H", "4a", 0.4582, 0.1597, 0.1353], ["H", "4a", 0.4389, 0.2551, 0.3512], ["Si", "4a", 0.0811, 0.0824, 0.6479], ["Si", "4a", 0.109, 0.3798, 0.9449], ["Si", "4a", 0.4008, 0.3329, 0.7774], ["O", "4a", 0.0226, 0.2186, 0.4091], ["O", "4a", 0.0455, 0.0989, 0.2636], ["O", "4a", 0.1118, 0.0211, 0.5383], ["O", "4a", 0.1138, 0.0503, 0.8066], ["O", "4a", 0.1409, 0.4228, 0.3854], ["O", "4a", 0.1753, 0.3621, 0.7999], ["O", "4a", 0.2543, 0.145, 0.6629], ["O", "4a", 0.3253, 0.1729, 0.0585], ["O", "4a", 0.3313, 0.3887, 0.081], ["O", "4a", 0.3387, 0.2959, 0.6208], ["O", "4a", 0.4112, 0.3045, 0.3224], ["O", "4a", 0.4652, 0.049, 0.4179], ["O", "4a", 0.4766, 0.1867, 0.4738]], "relaxed_in": "r²SCAN", "starting_structure": "a measured one from the Crystallography Open Database"}, "values": {"sites": {"Ca": {"Vzz_1e21_V_per_m2": 1.55, "asymmetry": 0.96, "isotope": "43Ca", "quadrupole_coupling_size_MHz": 1.53, "highest_NQR_line_MHz": 0.296}, "Al1": {"Vzz_1e21_V_per_m2": -1.04, "asymmetry": 0.6, "Vzz_axis": "at 46° to its shortest bond (to O)", "isotope": "27Al", "quadrupole_coupling_size_MHz": 3.7, "highest_NQR_line_MHz": 1.05}, "Al2": {"Vzz_1e21_V_per_m2": -0.78, "asymmetry": 0.84, "Vzz_axis": "at 19° to its shortest bond (to O)", "isotope": "27Al", "quadrupole_coupling_size_MHz": 2.76, "highest_NQR_line_MHz": 0.75}, "H1": {"Vzz_1e21_V_per_m2": 3.87, "asymmetry": 0.13, "isotope": "2H", "quadrupole_coupling_size_MHz": 0.268, "highest_NQR_line_MHz": 0.209}, "H2": {"Vzz_1e21_V_per_m2": 3.33, "asymmetry": 0.16, "isotope": "2H", "quadrupole_coupling_size_MHz": 0.23, "highest_NQR_line_MHz": 0.182}, "H3": {"Vzz_1e21_V_per_m2": 4.19, "asymmetry": 0.1, "isotope": "2H", "quadrupole_coupling_size_MHz": 0.29, "highest_NQR_line_MHz": 0.224}, "H4": {"Vzz_1e21_V_per_m2": 3.89, "asymmetry": 0.12, "isotope": "2H", "quadrupole_coupling_size_MHz": 0.269, "highest_NQR_line_MHz": 0.21}, "H5": {"Vzz_1e21_V_per_m2": 3.62, "asymmetry": 0.14, "isotope": "2H", "quadrupole_coupling_size_MHz": 0.25, "highest_NQR_line_MHz": 0.197}, "H6": {"Vzz_1e21_V_per_m2": 3.44, "asymmetry": 0.12, "isotope": "2H", "quadrupole_coupling_size_MHz": 0.238, "highest_NQR_line_MHz": 0.185}, "Si1": {"Vzz_1e21_V_per_m2": 1.78, "asymmetry": 0.47}, "Si2": {"Vzz_1e21_V_per_m2": 1.88, "asymmetry": 0.24}, "Si3": {"Vzz_1e21_V_per_m2": -1.76, "asymmetry": 0.86}, "O1": {"Vzz_1e21_V_per_m2": 5.75, "asymmetry": 0.58, "isotope": "17O", "quadrupole_coupling_size_MHz": 3.56, "highest_NQR_line_MHz": 1.01}, "O2": {"Vzz_1e21_V_per_m2": 5.43, "asymmetry": 0.83, "isotope": "17O", "quadrupole_coupling_size_MHz": 3.36, "highest_NQR_line_MHz": 0.914}, "O3": {"Vzz_1e21_V_per_m2": 5.11, "asymmetry": 0.83, "isotope": "17O", "quadrupole_coupling_size_MHz": 3.16, "highest_NQR_line_MHz": 0.861}, "O4": {"Vzz_1e21_V_per_m2": 5.62, "asymmetry": 0.61, "isotope": "17O", "quadrupole_coupling_size_MHz": 3.48, "highest_NQR_line_MHz": 0.982}, "O5": {"Vzz_1e21_V_per_m2": -14.2, "asymmetry": 0.8, "isotope": "17O", "quadrupole_coupling_size_MHz": 8.8, "highest_NQR_line_MHz": 2.41}, "O6": {"Vzz_1e21_V_per_m2": 7.93, "asymmetry": 0.51, "isotope": "17O", "quadrupole_coupling_size_MHz": 4.91, "highest_NQR_line_MHz": 1.41}, "O7": {"Vzz_1e21_V_per_m2": 5.93, "asymmetry": 0.43, "isotope": "17O", "quadrupole_coupling_size_MHz": 3.67, "highest_NQR_line_MHz": 1.07}, "O8": {"Vzz_1e21_V_per_m2": -14.3, "asymmetry": 0.8, "isotope": "17O", "quadrupole_coupling_size_MHz": 8.87, "highest_NQR_line_MHz": 2.43}, "O9": {"Vzz_1e21_V_per_m2": 9.15, "asymmetry": 0.17, "isotope": "17O", "quadrupole_coupling_size_MHz": 5.66, "highest_NQR_line_MHz": 1.69}, "O10": {"Vzz_1e21_V_per_m2": 5.63, "asymmetry": 0.56, "isotope": "17O", "quadrupole_coupling_size_MHz": 3.48, "highest_NQR_line_MHz": 0.991}, "O11": {"Vzz_1e21_V_per_m2": -14.3, "asymmetry": 0.79, "isotope": "17O", "quadrupole_coupling_size_MHz": 8.85, "highest_NQR_line_MHz": 2.42}, "O12": {"Vzz_1e21_V_per_m2": 6.24, "asymmetry": 0.49, "isotope": "17O", "quadrupole_coupling_size_MHz": 3.86, "highest_NQR_line_MHz": 1.11}, "O13": {"Vzz_1e21_V_per_m2": 6.24, "asymmetry": 0.28, "isotope": "17O", "quadrupole_coupling_size_MHz": 3.86, "highest_NQR_line_MHz": 1.14}}}, "ground_state": {"method": "r²SCAN", "program": "dft", "energy_above_hull_meV_per_atom": 8, "magnetic_order": "none"}, "notes_on_the_results": {"notes": ["By Löwdin's projections, Al1's p orbital along the axis of Vzz holds 0.40 electrons, and the two across it 0.37 each on average; Al2's p orbital along the axis of Vzz holds 0.40 electrons, and the two across it 0.38 each on average. These counts move charge from anions to cations, so they compare only between sites with like neighbours, and to about 0.03 electron. In our tests an imbalance of under 0.2 electron followed the gradient poorly.", "Where the asymmetry is near 1, Vzz's sign and axis say little."]}, "run_times": {"this_property": ["r²SCAN single point with electric field gradients (50 atoms, 81 k-points): 31 s on 16 vCPUs (AMD EPYC).", "r²SCAN single point (50 atoms, 81 k-points): 45 s on 16 vCPUs (AMD EPYC).", "Together these used 20 vCPU-minutes."]}}